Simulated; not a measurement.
{"formula": "Sr3CaSn4O12", "space_group": "Pm", "property": "dielectric response", "method": {"name": "r²SCAN perturbation theory, at 0 K", "program": "dft", "known_error": "In our tests against measurements, in r²SCAN, electronic permittivities of main-group and closed-shell compounds were typically 4% too high (65 crystals), and static ones under 20 were 4% off (85, mostly measured at room temperature)."}, "notes": ["The indices and the reflectance, at normal incidence, hold well below the gap and above the vibrations, and the polarisability is by Clausius and Mossotti's relation. A single permittivity is a mean over directions, and the single index and the reflectance follow from the mean electronic permittivity. The principal indices are listed lowest first, and the birefringence is their spread.", "Tensors have x along a and y in the plane of a and b, and a Born tensor is that of the atom at its site's listed position, with a row for each direction of the field. An element's sites are numbered in the structure's order.", "The listed frequencies are harmonic, at Γ and transverse, with each degenerate set given once. Stability away from Γ wasn't calculated.", "The static permittivity is for a cell that keeps its shape, so it leaves out any part from a piezoelectric strain.", "The values leave out spin–orbit coupling.", "The remaining notes are on the crystal's structure and ground state.", "The gap in r²SCAN is typically 20 to 30% too narrow, by our tests."], "values": {"static_permittivity": 16.1, "electronic_permittivity": 3.98, "ionic_permittivity": 12.1, "refractive_index": 1.99, "principal_refractive_indices": [1.991, 1.994, 1.999], "birefringence": 0.008, "reflectance_below_the_gap": 0.11, "electronic_polarisability_Å3_per_formula_unit": 31.1, "static_permittivity_tensor": [[14.8, 0, -0.5], [0, 17.7, 0], [-0.5, 0, 15.8]], "electronic_permittivity_tensor": [[3.99, 0, 0], [0, 3.96, 0], [0, 0, 3.98]], "born_charges_e": [{"site": "Sr1", "mean": 2.48, "tensor": [[2.55, 0, 0.15], [0, 2.42, 0], [0.16, 0, 2.47]]}, {"site": "Sr2", "mean": 2.47, "tensor": [[2.51, 0, -0.11], [0, 2.45, 0], [-0.13, 0, 2.46]]}, {"site": "Sr3", "mean": 2.49, "tensor": [[2.54, 0, -0.09], [0, 2.48, 0], [-0.13, 0, 2.45]]}, {"site": "Ca", "mean": 2.47, "tensor": [[2.51, 0, 0.13], [0, 2.43, 0], [0.17, 0, 2.48]]}, {"site": "Sn1", "mean": 4.27, "tensor": [[4.25, 0.35, 0.23], [-0.3, 4.27, -0.05], [-0.19, -0.06, 4.29]]}, {"site": "Sn2", "mean": 4.28, "tensor": [[4.29, -0.36, -0.22], [0.25, 4.28, -0.14], [0.2, -0.01, 4.28]]}, {"site": "O1", "mean": -2.26, "tensor": [[-1.93, 0, 0.04], [0, -3.09, 0], [0.07, 0, -1.77]]}, {"site": "O2", "mean": -2.26, "tensor": [[-1.93, 0, -0.04], [0, -3.08, 0], [-0.08, 0, -1.78]]}, {"site": "O3", "mean": -2.25, "tensor": [[-1.93, 0, -0.05], [0, -3.06, 0], [-0.1, 0, -1.77]]}, {"site": "O4", "mean": -2.23, "tensor": [[-1.92, 0, 0.05], [0, -3.02, 0], [0.11, 0, -1.76]]}, {"site": "O5", "mean": -2.26, "tensor": [[-2.43, 0, 0.6], [-0.01, -1.84, -0.07], [0.62, -0.07, -2.49]]}, {"site": "O6", "mean": -2.25, "tensor": [[-2.43, -0.03, -0.61], [-0.01, -1.83, -0.06], [-0.63, -0.06, -2.49]]}, {"site": "O7", "mean": -2.26, "tensor": [[-2.45, -0.01, -0.63], [0, -1.83, -0.06], [-0.64, -0.05, -2.5]]}, {"site": "O8", "mean": -2.24, "tensor": [[-2.42, 0.03, 0.58], [0.01, -1.81, -0.05], [0.61, -0.07, -2.48]]}], "infrared_active_frequencies_cm-1": [100, 107, 117, 118, 121, 123, 135, 137, 147, 151, 155, 156, 159, 164, 170, 174, 183, 204, 211, 225, 232, 243, 244, 247, 257, 258, 264, 265, 275, 285, 286, 292, 315, 330, 334, 339, 341, 349, 368, 386, 393, 408, 414, 442, 461, 494, 499, 502, 612, 618, 621, 627, 635, 641, 694, 723, 743], "permittivity_that_each_adds": [0.2, 0.14, 0.39, 0.13, 0.66, 0.15, 0.08, 0.02, 0.57, 0.57, 0.45, 0.01, 0.1, 0.81, 0.03, 0.15, 0.46, 0.03, 0.16, 0.01, 0.15, 0.98, 1.16, 0.32, 0.04, 0.01, 0.01, 0.01, 0.26, 1.14, 0.0, 0.17, 0.09, 0.2, 0.0, 0.28, 0.69, 0.63, 0.01, 0.01, 0.0, 0.0, 0.0, 0.0, 0.03, 0.0, 0.0, 0.0, 0.0, 0.29, 0.05, 0.2, 0.0, 0.24, 0.01, 0.0, 0.0], "other_optical_frequencies_cm-1": [], "highest_polar_longitudinal_frequency_cm-1": 745}, "structure": {"cell": {"a": 5.672, "b": 8.047, "c": 5.721, "beta": 89.93}, "sites": [["Sr", "1a", 0, 0, 0], ["Sr", "1a", 0.4836, 0, 0.4932], ["Sr", "1b", 0.4975, 0.5, 0.5594], ["Ca", "1b", 0.9841, 0.5, 0.0738], ["Sn", "2c", 0.4922, 0.2523, 0.0279], ["Sn", "2c", 0.993, 0.2517, 0.5307], ["O", "1a", 0.5627, 0, 0.0372], ["O", "1a", 0.9206, 0, 0.5507], ["O", "1b", 0.0632, 0.5, 0.4916], ["O", "1b", 0.4007, 0.5, 0.0158], ["O", "2c", 0.2069, 0.2113, 0.244], ["O", "2c", 0.2836, 0.2151, 0.7393], ["O", "2c", 0.708, 0.288, 0.3127], ["O", "2c", 0.787, 0.299, 0.8224]], "relaxed_in": "r²SCAN", "starting_structure": "a calculated one from the Materials Project"}, "ground_state": {"method": "r²SCAN", "program": "dft", "energy_above_hull_meV_per_atom": 8, "magnetic_order": "none"}, "notes_on_the_results": {"notes": ["Of the 12.1 that the ions add to the mean permittivity, 1.16 comes from the vibration at 244 cm⁻¹ (kinetic energy 50% O and 47% Sn), 1.14 from that at 285 cm⁻¹ (60% O and 36% Sn) and 0.98 from that at 243 cm⁻¹ (60% O and 37% Sn). The lowest vibration that adds 0.1 or more is at 100 cm⁻¹ (45% Sr, 27% Sn, 17% O and 11% Ca), and adds 0.20. The polar vibrations' mean frequency, weighted by what each adds and taken over inverse squares, is 188 cm⁻¹.", "The lowest optical vibration's kinetic energy is 45% Sr, 27% Sn, 17% O and 11% Ca, and the highest one's 100% O."]}, "run_times": {"this_property": ["r²SCAN DFPT Γ-point phonons, permittivity and Born charges with their ground state (20 atoms, 60 k-points, further k-points of its own for the field's response): 89 s on 16 vCPUs (AMD EPYC)."]}}